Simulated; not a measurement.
{"formula": "Cu2Sb", "space_group": "C2/m", "property": "electric field gradients and quadrupole couplings", "method": {"name": "r²SCAN+rVV10", "program": "dft", "known_error": "In our tests on 74 crystals, 83 quadrupole couplings of various elements lay typically 10% from the measured ones, and within 25% four times in five, though small ones can be far off."}, "notes": ["The gradients are for atoms at rest. Vzz is the tensor's principal value of largest size. A coupling is the size of eQVzz/h, for the isotope's tabulated quadrupole moment Q (Stone, IAEA, INDC(NDS)-0833, 2021). A site's number counts its element's sites in the structure's order.", "Spin–orbit coupling is left out, which can move the gradients at and beside Sb. In our tests it moved some heavy elements' by next to nothing, and Bi's in Bi₂Se₃ by over half."], "caution": "Some of these results are doubtful; see the notes after them.", "structure": {"cell": {"a": 8.301, "b": 3.942, "c": 6.338, "beta": 104.1}, "sites": [["Cu", "4i", 0.1014, 0, 0.1847], ["Cu", "4i", 0.3833, 0, 0.0816], ["Sb", "4i", 0.1796, 0, 0.6771]], "relaxed_in": "r²SCAN+rVV10", "starting_structure": "a calculated one from the Alexandria database"}, "values": {"sites": {"Cu1": {"Vzz_1e21_V_per_m2": 1.36, "asymmetry": 0.0, "Vzz_axis": "at 34° to its shortest bond (to Cu)", "isotope": "63Cu", "quadrupole_coupling_size_MHz": 7.22, "highest_NQR_line_MHz": 3.61}, "Cu2": {"Vzz_1e21_V_per_m2": 1.98, "asymmetry": 0.8, "Vzz_axis": "at 83° to its shortest bond (to Cu)", "isotope": "63Cu", "quadrupole_coupling_size_MHz": 10.6, "highest_NQR_line_MHz": 5.82}, "Sb": {"Vzz_1e21_V_per_m2": -5.63, "asymmetry": 0.77, "isotope": "121Sb", "quadrupole_coupling_size_MHz": 73.9, "highest_NQR_line_MHz": 20.3}}}, "ground_state": {"method": "r²SCAN+rVV10", "program": "dft", "energy_above_hull_meV_per_atom": 89, "magnetic_order": "none"}, "notes_on_the_results": {"notes": ["By Löwdin's projections, Cu1's d orbitals hold 9.77 electrons, and dxy + dx²−y² − (dxz + dyz)/2 − dz² is −0.03, with z along the axis of Vzz; Cu2's d orbitals hold 9.77 electrons, and dxy + dx²−y² − (dxz + dyz)/2 − dz² is −0.01, with z along the axis of Vzz. These counts move charge from anions to cations, so they compare only between sites with like neighbours, and to about 0.03 electron. A positive imbalance makes Vzz more positive, but uneven p orbitals, which aren't counted, often outweigh it.", "At Sb, a coarser mesh of k-points may change the gradient by up to a quarter, or by 0.04 × 10²¹ V/m² where it is small.", "Where the asymmetry is near 1, Vzz's sign and axis say little.", "The remaining notes are on the crystal's structure and ground state.", "The crystal's strongest bonds, judged by their lengths, formed layers before its relaxation, and now form a three-dimensional network.", "Started from a learned potential's guess instead, DFT relaxes the crystal into another form, with space group R-3m and 18.33 Å³ per atom, which is 5 meV per atom lower.", "Another structure of this formula, a measured one (COD 9008317) in space group P4/nmm, lies 66 meV per atom below the crystal."]}, "run_times": {"this_property": ["r²SCAN+rVV10 single point with electric field gradients, 2 runs (6 atoms): 27 s (4,224 k-points) and 27 s (1,920 k-points) on 16 vCPUs.", "r²SCAN+rVV10 single point (6 atoms, 1,029 k-points): 15 s on 16 vCPUs (AMD EPYC).", "Together these used 18 vCPU-minutes."]}}